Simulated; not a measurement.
{"title": "On fluorinated β-Ga₂O₃(010), with 11.6 F per nm², one Ga atom takes 1 acac in exchange for the surface's halide", "sort": "ligand exchange", "process": "A model of a step in thermal atomic layer etching. Materials and reagents are varied systematically, so this pair needn't be a known or workable etch.", "surface": "fluorinated β-Ga₂O₃(010), with 11.6 F per nm². The reacting atom is one of the top Ga atoms, chosen for its bonds to F. It starts with 3 F and 2 O as neighbours, of which no F is terminal.", "notation": "Each energy is that of its equation's right side less the left, so it's negative where energy is released. What isn't in square brackets is a gas. acac is acetylacetonate.", "series": [{"series": "On fluorides and fluorinated surfaces, a metal atom takes 1 acac in exchange for the surface's halide", "what_changes": "the surface", "here": "fluorinated β-Ga₂O₃(010), with 11.6 F per nm²"}, {"series": "On fluorinated β-Ga₂O₃(010), with 11.6 F per nm², one Ga atom takes 1 of an anionic ligand in exchange for the surface's halide", "what_changes": "the ligand", "here": "acac"}, {"series": "On fluorinated β-Ga₂O₃(010), with 11.6 F per nm², one Ga atom takes one acac after another", "what_changes": "their number", "here": 1}], "method": {"slab": "The slab was cut from the bulk crystal, with 6 planes, of which the lowest 2 are held. Some of the top layer's O were each exchanged for two F, at places that were sought with the learned potential PET-MAD and ranked in r²SCAN+rVV10. Its back has the same ending, which is held too. For this record DFT relaxed all but the 48 held atoms of the slab's 136 (Ga₄₈O₅₆F₃₂), in a periodic cell of 11.59 by 12.21 Å at 104° (1.37 nm²) that is 30 Å high.", "dft": "Plane-wave PAW DFT in our DFT code, with a cutoff of 570 eV (around which the plane waves fade out), the Γ point alone, Gaussian smearing of 0.02 eV and a dipole correction. Each gas is one molecule in a box, at the same cutoff. Structures were converged on r²SCAN+rVV10's own forces, to 0.03 eV/Å unless a doubt says otherwise, by our optimiser, in which a learned potential only chooses the next point. Each energy is then a single point with a search for lower electronic states, magnetic ones included. The values in HSE06-D3(BJ), rev-vdW-DF2, RPBE and ωB97M-V are such single points on r²SCAN+rVV10's structures, and not those methods' own minima or saddles. RPBE has no dispersion term, so can put a state that dispersion binds, as it does a large adsorbed molecule, far too high.", "search": "Each changed surface was searched with the potential PET-MAD-S 1.6, learned from r²SCAN without spin, with D3(BJ) added, in 144 to 624 relaxations from random starts, short hot dynamics, ligands placed anew and hops of anions. Only forms in which every ligand is whole and bonded to the reacting atom, and no other metal atom has moved by over 1.6 Å, were counted. Those counts include a deeper search, from new starts and with more moves of anions, for the surface without its Ga atom and 3 F. The vacancy was also searched without the limit on moves. Molecules' shapes and spins were searched with the learned potential OrbMol-v2. DFT relaxed the lowest one or few of each, and its own lowest is given. A lower form may exist."}, "known_errors": ["This sort missed our check against the temperatures at which chlorosilanes and TiCl₄ begin to etch fluoride powders, which tests only an order. Over 17 cases, the energy of an atom's whole removal from one flat face in r²SCAN+rVV10 put 28 of 38 like pairs (74%) in the measured order, where the mark was 75% and chance gives 50%. Those cases rest on seven slabs, and no other ligand or sort of surface was tested.", "A search with twice the effort and another seed led DFT to a form of one of the changed surfaces over 0.1 eV lower in 11 of 46 repeated cases (by up to 1.33 eV). Those repeats were made without any deeper search. On halides, slabs with 1.5 to 2.1 times the atoms changed 12 cases' energies by 0.076 eV on average (2.1% of their mean size), and by at most 0.22. VASP, on the same structures and where it found the same total moments, changed 26 cases' energies by 0.035 eV on average (1.3% of their mean size), and by at most 0.18. A finer k-mesh changed 24 cases' energies by 0.007 eV on average (0.2% of their mean size), and by at most 0.08.", "With two or more ligands on the atom, one search alone can miss a far lower form. ", "Molecules and crystals passed our check of the changes between like cases, against measured or tabulated enthalpies, which include the vibrations that these energies lack. r²SCAN+rVV10's mean errors, with their shares of the enthalpies' mean size, were 0.17 eV (5%) for 19 sublimations of halides, 0.10 eV (9%) for 13 gaseous dimers and adducts, 0.31 eV (33%) for 9 gas reactions that each exchange two to four F for Cl (half of it from InF₃ alone) and 0.33 eV (35%) for 4 reactions that form gaseous acetylacetonates. In the first two groups its values mostly lie above the enthalpies. On r²SCAN+rVV10's structures the four shares were 4, 8, 50 and 52% in HSE06-D3(BJ); 11, 10, 39 and 46% in rev-vdW-DF2; 43, 42, 41 and 53% in RPBE; 4, 5, 35 and 24% in ωB97M-V.", "Energies are electronic ones, extrapolated to no smearing, with no zero-point, thermal or entropy terms and no spin–orbit coupling. They hold for this slab and coverage, and the slab's size wasn't varied for this case.", "These are differences between minima. No barrier was calculated, nor any decomposition of the ligands, and each gas is the one written molecule, though some would condense or form larger ones."], "values": [{"quantity": "energy to take up the last ligand from its acid", "definition": "[the starting surface] + Hacac → [the surface with 1 acac on its Ga atom and 1 F fewer] + HF", "eV": {"r²SCAN+rVV10": -1.06, "HSE06-D3(BJ)": -1.08, "rev-vdW-DF2": -0.87, "RPBE": -0.1, "ωB97M-V": -1.12}, "agreement": "The 4 methods with dispersion agree on the sign, and span 0.25 eV, or 24% of r²SCAN+rVV10's value. RPBE, without dispersion, has the same sign as r²SCAN+rVV10."}, {"quantity": "energy for the atom to leave with its ligands", "definition": "[the surface with 1 acac on its Ga atom and 1 F fewer] → [the surface without its Ga atom and 3 F] + GaF₂(acac)", "eV": {"r²SCAN+rVV10": 4.94, "HSE06-D3(BJ)": 4.36, "rev-vdW-DF2": 3.94, "RPBE": 1.58, "ωB97M-V": 4.91}, "agreement": "The 4 methods with dispersion agree on the sign, and span 1.00 eV, or 20% of r²SCAN+rVV10's value. RPBE, without dispersion, has the same sign as r²SCAN+rVV10."}, {"quantity": "energy for the atom to leave as its plain halide", "definition": "[the starting surface] → [the surface without its Ga atom and 3 F] + GaF₃", "eV": {"r²SCAN+rVV10": 4.97, "HSE06-D3(BJ)": 4.35, "rev-vdW-DF2": 3.98, "RPBE": 2.21, "ωB97M-V": 4.9}, "agreement": "The 4 methods with dispersion agree on the sign, and span 0.99 eV, or 20% of r²SCAN+rVV10's value. RPBE, without dispersion, has the same sign as r²SCAN+rVV10."}, {"quantity": "energy of the whole removal from this site", "definition": "[the starting surface] + Hacac → [the surface without its Ga atom and 3 F] + GaF₂(acac) + HF", "eV": {"r²SCAN+rVV10": 3.88, "HSE06-D3(BJ)": 3.28, "rev-vdW-DF2": 3.07, "RPBE": 1.48, "ωB97M-V": 3.79}, "agreement": "The 4 methods with dispersion agree on the sign, and span 0.81 eV, or 21% of r²SCAN+rVV10's value. RPBE, without dispersion, has the same sign as r²SCAN+rVV10."}, {"quantity": "energy of the vacancy's healing", "definition": "[the surface without its Ga atom and 3 F] → [the surface without its Ga atom and 3 F, with its other metal atoms free to change sites]", "eV": {"r²SCAN+rVV10": -1.22, "HSE06-D3(BJ)": -1.05, "rev-vdW-DF2": -0.94, "RPBE": -0.64, "ωB97M-V": -1.12}, "agreement": "The 4 methods with dispersion agree on the sign, and span 0.28 eV, or 23% of r²SCAN+rVV10's value. RPBE, without dispersion, has the same sign as r²SCAN+rVV10."}, {"quantity": "energy to take up the last ligand from another reagent", "definition": "[the starting surface] + Sn(acac)₂ → [the surface with 1 acac on its Ga atom and 1 F fewer] + SnF(acac)", "eV": {"r²SCAN+rVV10": -1.29, "HSE06-D3(BJ)": -1.31, "rev-vdW-DF2": -1.13, "RPBE": -0.67, "ωB97M-V": -1.27}, "agreement": "The 4 methods with dispersion agree on the sign, and span 0.18 eV, or 14% of r²SCAN+rVV10's value. RPBE, without dispersion, has the same sign as r²SCAN+rVV10."}, {"quantity": "energy of the whole removal from this site by that reagent", "definition": "[the starting surface] + Sn(acac)₂ → [the surface without its Ga atom and 3 F] + GaF₂(acac) + SnF(acac)", "eV": {"r²SCAN+rVV10": 3.65, "HSE06-D3(BJ)": 3.05, "rev-vdW-DF2": 2.81, "RPBE": 0.91, "ωB97M-V": 3.65}, "agreement": "The 4 methods with dispersion agree on the sign, and span 0.84 eV, or 23% of r²SCAN+rVV10's value. RPBE, without dispersion, has the same sign as r²SCAN+rVV10."}], "notes": ["The energies of leaving and removal are to the vacancy at the atom's own site. Adding the energy of healing gives them once its neighbours have moved."], "states": {"about": "All of these are r²SCAN+rVV10's, unless a key names another method. An atom's number is its place in the cell, and a bonded neighbour is any atom within about 1.3 times the sum of the covalent radii. A slab's gap and edges are those of the whole thin slab at its k-points, surface states and underside included, so they aren't the material's own. Where a molecule has no bound empty level, its LUMO is a state of its box. The dipole is the whole cell's, and is positive where its positive end is on top. Numbers differ from state to state. Positions are those of the reacting atom, its ligands and their bonded neighbours, or of the atoms around a vacancy, with the vacuum along +z.", "each": [{"state": "the starting surface", "formula": "Ga₄₈O₅₆F₃₂", "bonded_neighbours_Å": {"Ga125": "O102 1.85, O116 1.87, F109 1.93, F131 1.94, F129 1.98"}, "bonds_that_tie_it_to_the_surface_Å": {"Ga125": [1.85, 1.87, 1.93, 1.94, 1.98]}, "bader_charges_e": {"Ga125": 2.11}, "gap_eV": {"r²SCAN+rVV10": 3.34, "HSE06-D3(BJ)": 4.58}, "band_edges_from_the_vacuum_eV": {"r²SCAN+rVV10": {"highest_filled": -8.92, "lowest_empty": -5.59}, "HSE06-D3(BJ)": {"highest_filled": -9.83, "lowest_empty": -5.24}}, "dipole_e_Å": 0.0, "positions_Å": "O102 4.33 -0.01 13.62; F109 5.69 2.14 14.81; O116 2.88 2.11 14.84; Ga125 4.26 0.91 15.23; F129 5.79 0.00 16.08; F131 2.89 0.00 16.27"}, {"state": "the surface with 1 acac on its Ga atom and 1 F fewer", "formula": "Ga₄₈C₅H₇O₅₈F₃₁", "other_starts_relaxed_by_dft_lie_higher_by_eV": [0.0, 0.03, 0.15], "bonded_neighbours_Å": {"Ga124": "O142 1.88, O115 1.89, O102 1.90, O136 2.13, F109 1.96, F128 2.21"}, "bonds_that_tie_it_to_the_surface_Å": {"Ga124": [1.89, 1.9, 1.96, 2.21]}, "ligands'_bonds_to_metal_atoms_Å": ["acac: O136–Ga124 2.13, O136–Ga126 1.95, O142–Ga124 1.88"], "rise_from_its_starting_place_Å": 0.15, "bader_charges_e": {"Ga124": 2.09, "O136": -1.25, "O142": -1.21, "sum over the ligands": -0.53}, "gap_eV": {"r²SCAN+rVV10": 2.8, "HSE06-D3(BJ)": 3.68}, "band_edges_from_the_vacuum_eV": {"r²SCAN+rVV10": {"highest_filled": -6.96, "lowest_empty": -4.16}, "HSE06-D3(BJ)": {"highest_filled": -7.5, "lowest_empty": -3.81}}, "dipole_e_Å": 1.02, "positions_Å": "O102 4.33 0.04 13.75; F109 5.75 2.14 14.75; O115 2.83 2.12 14.83; Ga124 4.27 1.03 15.38; Ga126 1.51 -0.93 15.19; F128 6.00 -0.13 16.13; O136 2.75 -0.05 16.41; C137 2.69 -0.21 17.72; C138 1.78 -1.28 18.20; C139 3.39 0.59 18.58; C140 4.24 1.66 18.20; C141 4.74 2.63 19.22; O142 4.62 1.88 17.02; H143 2.03 -2.23 17.70; H144 0.75 -1.04 17.95; H145 1.85 -1.42 19.27; H146 3.24 0.43 19.64; H147 5.83 2.69 19.16; H148 4.43 2.38 20.23; H149 4.35 3.61 18.93"}, {"state": "Hacac", "formula": "C₅H₈O₂", "bonded_neighbours_Å": {"H1": "O8 1.03"}, "bader_charges_e": {"H1": 0.65, "O8": -1.2}}, {"state": "HF", "formula": "HF", "bonded_neighbours_Å": {"H1": "F2 0.92"}, "bader_charges_e": {"H1": 0.72, "F2": -0.72}}, {"state": "the surface without its Ga atom and 3 F", "formula": "Ga₄₇O₅₆F₂₉", "other_starts_relaxed_by_dft_lie_higher_by_eV": [0.31], "bonded_neighbours_Å": {"Ga125": "F129 1.74, O103 1.90, O102 1.94, O115 1.96, O113 2.07", "O115": "Ga117 1.78, Ga99 1.89, Ga125 1.96", "O102": "Ga81 1.84, Ga98 1.87, Ga125 1.94", "Ga117": "F131 1.72, F110 1.94, O115 1.78, O90 1.88", "F129": "Ga125 1.74", "F127": "Ga124 1.72", "Ga97": "O112 1.91, O101 1.92, O85 1.93, O105 2.07, O73 2.13, F110 1.94", "Ga124": "F127 1.72, F109 1.87, O114 1.83, O101 1.87"}, "gap_eV": {"r²SCAN+rVV10": 3.19, "HSE06-D3(BJ)": 4.46}, "dipole_e_Å": -0.48, "positions_Å": "Ga97 4.27 13.74 13.60; O102 1.35 11.76 13.66; O115 -0.17 13.72 14.86; Ga117 1.11 14.94 15.05; Ga124 4.48 10.82 15.21; Ga125 -0.06 11.77 14.98; F127 4.19 11.77 16.62; F129 -0.16 11.69 16.72"}, {"state": "GaF₂(acac)", "formula": "GaC₅H₇O₂F₂", "bonded_neighbours_Å": {"Ga1": "F3 1.74, F2 1.74, O10 1.88, O4 1.88"}, "bader_charges_e": {"Ga1": 2.07, "F2": -0.73, "F3": -0.73, "O4": -1.23, "O10": -1.23}, "homo_lumo_gap_eV": {"r²SCAN+rVV10": 3.88, "HSE06-D3(BJ)": 4.72}, "positions_Å": "Ga1 8.33 8.06 7.57; F2 7.03 6.92 7.30; F3 9.21 8.60 6.17; O4 9.52 7.37 8.85; C5 9.68 7.90 10.01; C6 10.66 7.19 10.88; C7 9.02 9.04 10.47; C8 8.08 9.79 9.74; C9 7.45 10.99 10.35; O10 7.70 9.53 8.55; H11 10.36 6.15 10.98; H12 10.75 7.65 11.86; H13 11.63 7.19 10.38; H14 9.25 9.38 11.47; H15 7.62 11.85 9.70; H16 7.82 11.20 11.35; H17 6.37 10.84 10.39"}, {"state": "GaF₃", "formula": "GaF₃", "bonded_neighbours_Å": {"Ga1": "F4 1.72, F2 1.72, F3 1.72"}, "bader_charges_e": {"Ga1": 2.07, "F4": -0.69}}, {"state": "the surface without its Ga atom and 3 F, with its other metal atoms free to change sites", "formula": "Ga₄₇O₅₆F₂₉", "other_starts_relaxed_by_dft_lie_higher_by_eV": [0.27, 0.5], "bonded_neighbours_Å": {"Ga124": "O112 1.88, O114 1.89, O102 1.91, O103 1.95, F127 1.94", "O114": "Ga116 1.81, Ga124 1.89, Ga99 1.94", "O102": "Ga81 1.82, Ga98 1.89, Ga124 1.91", "Ga116": "F130 1.72, F126 1.92, O114 1.81, O90 1.85", "F127": "Ga125 1.87, Ga124 1.94", "Ga97": "O85 1.89, O111 1.89, O101 1.93, O105 2.02, O73 2.20, F126 1.94", "Ga98": "O86 1.87, O112 1.88, O102 1.89, O107 1.96, O74 1.98", "Ga125": "F128 1.86, F127 1.87, F110 1.90, F109 1.90, O103 2.02, O104 2.03"}, "gap_eV": {"r²SCAN+rVV10": 3.37, "HSE06-D3(BJ)": 4.61}, "dipole_e_Å": -0.31}, {"state": "Sn(acac)₂", "formula": "SnC₁₀H₁₄O₄", "bonded_neighbours_Å": {"Sn1": "O8 2.15, O22 2.15, O2 2.26, O16 2.26"}, "bader_charges_e": {"Sn1": 1.45, "O22": -1.25}}, {"state": "SnF(acac)", "formula": "SnC₅H₇O₂F", "bonded_neighbours_Å": {"Sn1": "F2 1.96, O9 2.13, O3 2.13"}, "bader_charges_e": {"Sn1": 1.44, "F2": -0.76, "O9": -1.25}}]}, "run_times": ["r²SCAN+rVV10 relaxation in our DFT code, with the learned potential PET-MAD choosing the steps, 11 runs (132 to 149 atoms): 33 to 250 s each on 16 vCPUs (AMD EPYC).", "r²SCAN+rVV10 single point in our DFT code, with a search for lower electronic states, 11 runs (132 to 149 atoms): 56 to 93 s each on 16 vCPUs (AMD EPYC).", "search for low forms with the learned potential PET-MAD and D3(BJ), 3 runs (132 to 149 atoms): 1,573 to 3,575 s each on 16 vCPUs (AMD EPYC, Intel Xeon).", "search for low forms with the learned potential PET-MAD and D3(BJ), 3 runs (132 to 136 atoms): 1,759 to 1,982 s each on 32 vCPUs (AMD EPYC, Intel Xeon).", "rev-vdW-DF2 single point in our DFT code, with a search for lower electronic states, 4 runs (132 to 149 atoms): 44 to 90 s each on 16 vCPUs (AMD EPYC).", "RPBE single point in our DFT code, with a search for lower electronic states, 4 runs (132 to 149 atoms): 32 to 49 s each on 16 vCPUs (AMD EPYC).", "HSE06-D3(BJ) single point in our DFT code, with a search for lower electronic states, 4 runs (132 to 149 atoms): 14 to 20 s each on one H200.", "ωB97M-V single point in our DFT code, with a search for lower electronic states, 4 runs (132 to 149 atoms): 28 to 46 s each on one H200.", "search for a molecule's low forms with the learned potential OrbMol-v2, 6 runs (2 to 29 atoms): 16 to 932 s each on 8 vCPUs (AMD EPYC).", "r²SCAN+rVV10 relaxation of a molecule in our DFT code, with the learned potential OrbMol-v2 choosing the steps, 6 runs (2 to 29 atoms): 12 to 823 s each on 16 vCPUs (AMD EPYC).", "r²SCAN+rVV10 single point of a molecule in our DFT code, with a search for lower electronic states, 4 runs (2 to 16 atoms): 29 to 53 s each on 8 vCPUs (AMD EPYC).", "rev-vdW-DF2 single point of a molecule in our DFT code, with a search for lower electronic states, 4 runs (2 to 16 atoms): 18 to 34 s each on 8 vCPUs (AMD EPYC).", "RPBE single point of a molecule in our DFT code, with a search for lower electronic states, 4 runs (2 to 16 atoms): 9 to 20 s each on 8 vCPUs (AMD EPYC).", "HSE06-D3(BJ) single point of a molecule in our DFT code, with a search for lower electronic states, 4 runs (15 to 29 atoms): 11 to 19 s each on one H200.", "ωB97M-V single point of a molecule in our DFT code, with a search for lower electronic states, 4 runs (15 to 29 atoms): 21 to 29 s each on one H200.", "HSE06-D3(BJ) single point of a molecule in our DFT code, with a search for lower electronic states, 2 runs (2 to 4 atoms): 19 to 23 s each on 8 vCPUs (AMD EPYC).", "ωB97M-V single point of a molecule in our DFT code, with a search for lower electronic states, 2 runs (2 to 4 atoms): 61 to 66 s each on 8 vCPUs (AMD EPYC).", "r²SCAN+rVV10 single point of a molecule in our DFT code, with a search for lower electronic states, 2 runs (17 to 29 atoms): 33 to 47 s each on 16 vCPUs (AMD EPYC).", "rev-vdW-DF2 single point of a molecule in our DFT code, with a search for lower electronic states, 2 runs (17 to 29 atoms): 31 to 32 s each on 16 vCPUs (AMD EPYC).", "RPBE single point of a molecule in our DFT code, with a search for lower electronic states, 2 runs (17 to 29 atoms): 17 s each on 16 vCPUs (AMD EPYC)."]}